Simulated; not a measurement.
{"formula": "K2AuP", "space_group": "Cmcm", "property": "point defect", "of": {"defect": "Ba on Au's site"}, "method": {"name": "r²SCAN+rVV10 supercell at one k-point, searched from several starting structures in PBEsol, corrected for its size, and set against HSE06's band edges", "program": "VASP 6.6.1, with our DFT code for the band edges and the permittivity, and pydefect 0.10.1 for the correction"}, "notes": ["Charges from +1 to −3 were calculated, in a supercell of 48 atoms whose images lie 9.7 Å apart. There, at one mean-value k-point, away from Γ, VASP relaxed 18 defect structures with PBEsol, and then, with r²SCAN+rVV10, the best at each charge that the defect held. A relaxation stops, often at its first step in the second functional, once it is predicted to gain under 4 meV more in the first or 8 meV in the second, and that gain is counted. One that runs out of steps may have up to 50 meV left. The size correction (after Kumagai and Oba) uses a static permittivity of 7.5 to 15.5 by axis.", "Only the nearest neighbours are listed, so longer bonds may be left out.", "The remaining notes are on the crystal's structure and ground state.", "The gap in r²SCAN+rVV10 is typically 20 to 30% too narrow, by our tests."], "caution": "Some of these results are doubtful; see the notes after them.", "values": {"host_band_gap_eV": 1.49, "stable_charges": [1, 0], "transition_levels": [{"charges": "+1/0", "above_valence_band_eV": 1.43, "below_conduction_band_eV": 0.06}], "formation_energy_with_fermi_level_at_valence_band_top_eV": {"+1": 1.04, "0": 2.48, "-1": 4.55}, "formation_energy_with_fermi_level_in_mid_gap_eV": 1.79, "growth_for_these_energies": {"favours_the_defect": "most", "chemical_potentials_from_elements_at_0_K_eV": {"Ba": -1.14, "Au": -0.72}, "in_equilibrium_with": ["elemental K", "solid KBaP from our own calculations"]}, "unpaired_electrons": {"+1": 0, "0": 1}}, "structure": {"cell": {"a": 9.68, "b": 7.396, "c": 6.086}, "sites": [["K", "8g", 0.1716, 0.3541, 0.25], ["Au", "4a", 0, 0, 0], ["P", "4c", 0, 0.7485, 0.25]], "relaxed_in": "r²SCAN+rVV10", "starting_structure": "a measured one from the Crystallography Open Database"}, "ground_state": {"method": "r²SCAN+rVV10", "program": "our DFT code", "energy_above_hull_meV_per_atom": 0, "magnetic_order": "none"}, "notes_on_the_results": {"notes": ["Aligned by the mean electrostatic potential, HSE06's valence-band top lies 0.30 eV below r²SCAN+rVV10's, and its conduction-band bottom 0.08 eV above r²SCAN+rVV10's, whose gap is 1.11 eV with the supercell's settings. These values leave out spin–orbit coupling, which narrows the ground state's gap by 0.10 eV. Unless it is said below, a deep level stays put while those edges move, so its depth changes by that edge's shift.", "At a charge of +1, it has 2 P at 2.99 Å, 4 K at 3.14 to 3.52 Å and 2 Au at 3.27 Å, where Au had 2 P at 2.40 Å, 2 Au at 3.04 Å and 2 K at 3.45 Å, and lies 1.3 Å off the site. At a charge of 0, with one unpaired electron, it has 2 P at 3.01 Å, 4 K at 3.15 to 3.53 Å and 2 Au at 3.24 to 3.26 Å, where Au had 2 P at 2.40 Å, 2 Au at 3.04 Å and 2 K at 3.45 Å, and lies 1.2 Å off the site.", "With the Fermi level at the valence-band top, the formation energy is 6.96 eV at a charge of −2 and 9.67 eV at −3. By these runs those charges are never stable, and in a larger cell the defect may not keep them."], "on_the_method": {"known_error": "Twenty donors' levels were 0.15 eV from measured ones on average, but the seven deeper than 0.1 eV were 0.4 off and the worst 1.4; formation energies were 0.5 eV off for Schottky and Frenkel pairs, nearly all in halides, and a like calculation of neutral oxygen vacancies was 0.8 eV off."}}, "run_times": {"this_property": ["Our DFT code, r²SCAN single point, 2 runs (8 atoms): 8 s (48 k-points) and 9 s (180 k-points) on 4 vCPUs (AMD EPYC).", "Our DFT code, r²SCAN single point with band energies, 2 runs (8 atoms, 48 k-points): 8 s (bands at 8 k-points) and 9 s (bands at 70 k-points) on 4 vCPUs (AMD EPYC).", "Our DFT code, HSE06 single point with band energies (8 atoms, 105 k-points, bands at 1 k-point): 71 s on 16 vCPUs (AMD EPYC).", "Our DFT code, r²SCAN single point with band energies (8 atoms, 105 k-points, bands at 4 k-points): 8 s on 4 vCPUs (AMD EPYC).", "Our DFT code, r²SCAN DFPT Γ-point phonons, permittivity and Born charges with their ground state (8 atoms, 5×5×5 k-mesh, further k-points of its own for the field's response): 44 s on 16 vCPUs (AMD EPYC).", "pydefect, finite-size charge corrections, 20 runs: 2 to 3 s each on 4 vCPUs (AMD EPYC), summing to 47 s.", "Its runs, timed or not, include those on the perfect crystal, and any on an element, but not those behind its hull of competing phases."]}}